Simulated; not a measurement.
{"formula": "K2Hg2Bi", "space_group": "Immm", "property": "plasma frequency and Fermi velocity", "method": {"name": "r²SCAN+rVV10", "program": "The DFT code and BoltzTraP2 26.3.1", "known_error": "In our tests on 28 metals, its plasma frequencies missed the measured ones by 13% in the median and were mostly too high, most of all in the magnets Fe and FeSn, at 1.7 and 2.6 times the measured."}, "notes": ["BoltzTraP2 interpolated the bands from 531 irreducible k-points. The sums over the Fermi surface are at 300 K, without spin–orbit coupling. The plasma frequency is Drude's, unscreened. All electrons are taken to have one mean free path λ, which isn't calculated. Correlations that make electrons heavier are left out."], "caution": "Some of these results are doubtful; see the notes after them.", "values": {"plasma_frequency_eV": 4.04, "rms_fermi_velocity_1e5_m_per_s": 8.72, "resistivity_times_mean_free_path_1e-16_ohm_m2": 29.3, "lowest_plasma_frequency_eV": 0.45, "highest_plasma_frequency_eV": 5.16, "resistivity_times_mean_free_path_along_best_axis_1e-16_ohm_m2": 19.1, "resistivity_times_mean_free_path_along_worst_axis_1e-16_ohm_m2": null}, "structure": {"cell": {"a": 5.103, "b": 6.783, "c": 9.646}, "sites": [["K", "4i", 0, 0, 0.2999], ["Hg", "4g", 0, 0.2757, 0], ["Bi", "2b", 0, 0.5, 0.5]], "relaxed_in": "r²SCAN+rVV10", "starting_structure": "a calculated one from the Alexandria database"}, "ground_state": {"method": "r²SCAN+rVV10", "program": "dft", "energy_above_hull_meV_per_atom": 13, "magnetic_order": "none"}, "notes_on_the_results": {"notes": ["The plasma frequency is 5.16 eV along b, 4.69 along a and 0.45 along c, with a root mean square of 4.04. On their own k-mesh, these sums have 0.27 states per eV and atom at the Fermi level.", "The resistivity times λ is 19.1 × 10⁻¹⁶ Ω m² along b, 20.4 along a and 1600 along c, with a harmonic mean of 29.3. A product of over 999 isn't given as a value, since it is only rough, and the k-mesh's noise can make it far too low.", "The remaining notes are on the crystal's structure and ground state.", "Spin–orbit coupling takes the ground state's density of states at the Fermi level from 0.27 to 0.38 per eV per atom."]}, "run_times": {"this_property": ["r²SCAN+rVV10 single point with band energies (5 atoms, 256 k-points, bands at 102 k-points): 23 s on 4 vCPUs (Intel Xeon).", "r²SCAN+rVV10 single point with band energies, 4 runs (5 atoms, 256 k-points): from 6 s (bands at 231 k-points) to 12 s (bands at 531 k-points) on 16 vCPUs (Intel Xeon), summing to 36 s.", "BoltzTraP2, band interpolation and Boltzmann transport, 3 runs (5 atoms, 2 bands): from 8 s (102 irreducible k-points) to 12 s (531 irreducible k-points) on 4 vCPUs (Intel Xeon), summing to 30 s.", "Together these used 13 vCPU-minutes."]}}